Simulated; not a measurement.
{"step": "AlCl2I* → AlCl2* + I*", "face": "IrAl(110)", "about": "Part of a network of reactions for the thermal atomic layer deposition of IrAl on itself. The slab was cut from the crystal at rev-vdW-DF2's lattice (a = 3.006 Å), and is 6.5 Å thick, with its lowest 50% of atoms held and Al and Ir outermost. In rev-vdW-DF2 it had the lowest surface energy, by only 1 to 3%, of 8 endings of 5 low-index faces that aren't polar, each in its smallest cell, at chemical potentials midway between those of the film's equilibria with its two neighbouring solids. In rev-vdW-DF2's tests of this slab with Cl, CO and an adatom, a finer k-mesh than the energies' moved an energy of adsorption by up to 0.04 eV (2.2%), a wider cell (where the site was the same) by 0.02 eV (1.0%), and more held layers by 0.08 eV (4.1%), where the percentages are of those energies' mean size.", "method": "Plane-wave PAW DFT in our DFT code. rev-vdW-DF2 made the structures and vibrations, from starts that learned potentials proposed, and r²SCAN+rVV10, optB88-vdW and RPBE are single points on those structures. optB88-vdW is close kin to rev-vdW-DF2, so their agreement shows little, and RPBE has no dispersion, so it binds large fragments too weakly. A star marks what is adsorbed. Each fragment is alone in its cell on a clean face, where a film that grows is crowded and rough. Energies are electronic, with no zero-point energy unless they say so. The slab is Al32Ir32, with its lowest 32 atoms held, in a cell of 1.02 nm² by 25 Å, with a dipole correction. Its k-mesh is 2×2 shifted for structures and 3×3 for energies, which are extrapolated from a Gaussian smearing of 0.2 eV. Each energy had a search for lower electronic states. rev-vdW-DF2's also tested for a magnet, and the other methods have spin only where it found one. Wavenumbers are with the slab held still, so by the reduced mass the stretch of a bond to one of its atoms is too low, by up to about half where that atom is much the lighter. Reactants and products are each at their lowest found, and apart, from runs that aren't among those timed here. Free molecules and solids were relaxed in rev-vdW-DF2 too, in cells and meshes of their own, and each method has one cutoff for them and the slab. Atoms count as bonded within 1.22 times the sum of their covalent radii plus 0.1 Å, and hollows of different stacking aren't told apart.", "search": "The learned potential PET-MAD began 18 scans and 40 guesses with the bonds half made, and refined the lowest, which it also tried at 24 other places. Another learned potential climbed from 32 copies of the lowest tops. DFT tried 3 of the lowest paths, and a lower one may exist. Moves between sites and conformers are taken to be faster than the step. One calculator jumped between all these structures, which is the likely cause of any warning on its trajectory's energy.", "known_errors": ["Against 15 barriers of small molecules on Ru, Rh, Ir and NiAl, derived from measurements (three are those of functionals that match molecular beams, one of them RPBE), the mean absolute error was 0.41 eV (46% of the mean size) in rev-vdW-DF2, 0.50 (55%) in r²SCAN+rVV10, 0.35 (39%) in optB88-vdW and 0.16 (18%) in RPBE. On average rev-vdW-DF2 put the 7 from the gas 0.56 eV (77%) too low, the 5 splittings on the surface 0.29 eV (31%) too low and the 3 recombinations 0.28 eV (22%) too high. In rev-vdW-DF2, 29 differences between them of over 0.2 eV (0.87 on average) were 58% off, and 86% had the right sign. So rev-vdW-DF2 missed our pass mark (0.2 eV and 25%, with differences under 50% off and 85% right in sign). RPBE met it. Trends between faces are barely tested. No measured case had a halogen, a precursor or a large ligand, or was on Mo or a silicide.", "In all 26 whole reactions that were checked against tabulated enthalpies (of metal halides, carbonyls and RuO₄), all four methods put the way from the gaseous precursor to the film too far uphill, by a mean 1.6 to 1.9 eV a molecule (47% to 57% of the mean size). Their spread doesn't show this error, and how it's shared among the steps is unknown.", "A random 162 steps were searched again on PET-MAD alone, about three times as hard and from another seed. In rev-vdW-DF2 its top was over 0.1 eV lower (about 14% of a typical barrier) in 24, and that much higher in 11. Only 10 of the lower ones were converged saddles that lead to the products, and those were at most 0.5 eV lower.", "As a test of the program alone, VASP made r²SCAN+rVV10 single points on the same structures for 1099 steps of smaller fragments without spin. Its barriers differed from our DFT code's by a mean 0.004 eV (0.6% of their mean size), and by at most 0.03."], "outcome": "The top is a saddle that was converged on DFT's forces, with a negative curvature along its mode. DFT relaxations from its two sides gave the structures before and after it. Those could stop at 0.05 eV/Å, so either may be a shelf and no true minimum.", "top_above_the_reactants_eV": {"rev-vdW-DF2": 0.0, "r²SCAN+rVV10": -0.01, "optB88-vdW": 0.01, "RPBE": 0.01, "range": "0.02 eV, of values near zero (0.02 eV without RPBE)"}, "top_above_the_free_molecule_eV": {"rev-vdW-DF2": -2.71, "r²SCAN+rVV10": -3.04, "optB88-vdW": -2.63, "RPBE": -1.56, "range": "1.48 eV, 60% of their mean size (0.41 eV without RPBE)", "signs": "agree"}, "reaction_energy_eV": {"rev-vdW-DF2": -0.26, "r²SCAN+rVV10": -0.25, "optB88-vdW": -0.25, "RPBE": -0.32, "range": "0.07 eV, 26% of their mean size (0.01 eV without RPBE)", "signs": "agree"}, "rates": {"about": "By transition-state theory, at kT/h over the highest in free energy of the top and the two sides, with no tunnelling, diffusion or count of equivalent paths. Where two fragments meet, a constant is per site, and is to be multiplied by both coverages. The adsorbate's atoms vibrate harmonically on a rigid slab, with imaginary modes and those under 50 cm⁻¹ raised to that, which understates the entropy of what is loosely bound.", "°C": [200, 300, 400], "forward": {"rev-vdW-DF2_zero_point_change_to_the_top_eV": 0.0, "rev-vdW-DF2_prefactor_over_the_top_at_300_°C_per_s": "1.7e+12", "log10_rate_constant_per_s": {"rev-vdW-DF2": [12.3, 12.3, 12.3], "r²SCAN+rVV10": [12.4, 12.4, 12.4], "optB88-vdW": [12.1, 12.2, 12.2], "RPBE": [12.1, 12.1, 12.2], "range": [0.3, 0.3, 0.2], "range_without_RPBE": [0.3, 0.2, 0.2]}}, "backward": {"rev-vdW-DF2_zero_point_change_to_the_top_eV": 0.0, "rev-vdW-DF2_prefactor_over_the_top_at_300_°C_per_s": "1.3e+12", "log10_rate_constant_per_s": {"rev-vdW-DF2": [9.3, 9.8, 10.1], "r²SCAN+rVV10": [9.5, 10.0, 10.3], "optB88-vdW": [9.4, 9.9, 10.2], "RPBE": [8.6, 9.2, 9.6], "range": [0.9, 0.8, 0.7], "range_without_RPBE": [0.2, 0.2, 0.2]}}, "from_the_gas": {"about": "Of an ideal gas that is trapped at every collision, and then either leaves or takes this step, on 15 sites a nm².", "collisions_per_site_and_s_at_10_Pa": [5400.0, 4900.0, 4500.0], "log10_chance_per_collision": {"rev-vdW-DF2": [0.0, 0.0, 0.0], "r²SCAN+rVV10": [0.0, 0.0, 0.0], "optB88-vdW": [0.0, 0.0, 0.0], "RPBE": [0.0, 0.0, 0.0], "range": [0.0, 0.0, 0.0], "range_without_RPBE": [0.0, 0.0, 0.0]}}}, "in_rev-vdW-DF2": {"apart": {"AlCl2I*": "Al to 1 Al and 1 Ir; Cl to 1 Ir; I to 1 Al and 1 Ir", "AlCl2*": "Al to 2 Al and 2 Ir; Cl to 1 Al", "I*": "I to 1 Al and 2 Ir"}, "along_the_path": {"before": {"eV_against_the_top_on_the_structures_mesh": -0.01, "parting_Al1–I4_Å": 2.99, "bonded": "Al to 1 Al and 1 Ir; Cl to 1 Ir; I to 1 Al and 1 Ir"}, "top": {"eV_against_the_top_on_the_structures_mesh": 0.0, "parting_Al1–I4_Å": 3.17, "bonded": "Al to 1 Al and 1 Ir; Cl to 1 Ir; I to 1 Al and 1 Ir"}, "after": {"eV_against_the_top_on_the_structures_mesh": -0.08, "parting_Al1–I4_Å": 3.7, "bonded": "Al to 1 Al and 1 Ir; Cl to 1 Ir; I to 1 Al and 2 Ir"}}, "at_the_top": {"bonds_to_the_slab_Å": {"Al1–Ir(s)": [2.39], "Al1–Al(s)": [3.05], "Cl3–Ir(s)": [2.58], "I4–Ir(s)": [2.76], "I4–Al(s)": [2.93]}, "own_bonds_Å": {"Al1–Cl2": 2.11, "Al1–Cl3": 2.27, "Al1–I4": 3.17}, "bader_charge_e": 0.28, "bader_charges_e": {"Al1": 2.09, "Cl2": -0.81, "Cl3": -0.68, "I4": -0.33}, "work_function_eV": {"clean": 5.22, "with_it": 5.44}, "d_band_centre_of_the_bonded_atoms_when_clean_eV": -1.69, "largest_move_of_a_slab_atom_Å": 0.17, "wavenumbers_cm-1": "1i 48 56 63 75 108 109 137 173 222 358 538", "structure_Å": "Al1 0.00 0.00 2.12; Cl2 -0.32 -0.93 3.99; Cl3 1.51 1.67 2.41; I4 -2.43 2.02 2.33; Al(s) -0.91 1.80 -0.17; Ir(s) -0.05 -0.65 -0.18; Ir(s) 1.70 1.81 -0.15; Ir(s) -3.53 1.87 -0.19"}}, "notes": ["No barrier was sought between the gas and its adsorbed state."], "run_times": ["a search for a fragment's poses with the learned potential PET-MAD (68 atoms): 264 s on 16 vCPUs (AMD EPYC).", "a search for a step's saddles with the learned potential PET-MAD (68 atoms): 405 s on 16 vCPUs (AMD EPYC).", "rev-vdW-DF2 search for a saddle and its ends in our DFT code, with the learned potential PET-MAD choosing the steps, 2 runs (68 atoms): 225 to 292 s each on 16 vCPUs (AMD EPYC, Intel Xeon).", "rev-vdW-DF2 relaxation of a slab in our DFT code (64 atoms): 18 s on 16 vCPUs (AMD EPYC).", "rev-vdW-DF2 single point on a slab in our DFT code, with a search for lower electronic states, 3 runs (64 to 68 atoms): 13 to 398 s each on 16 vCPUs (AMD EPYC, Intel Xeon).", "r²SCAN+rVV10 single point on a slab in our DFT code, with a search for lower electronic states, 2 runs (64 to 68 atoms): 79 to 230 s each on 16 vCPUs (AMD EPYC, Intel Xeon).", "optB88-vdW single point on a slab in our DFT code, with a search for lower electronic states, 2 runs (64 to 68 atoms): 30 to 53 s each on 16 vCPUs (AMD EPYC, Intel Xeon).", "RPBE single point on a slab in our DFT code, with a search for lower electronic states, 2 runs (64 to 68 atoms): 19 to 24 s each on 16 vCPUs (AMD EPYC).", "searches for saddles and their ends with a learned potential, and not DFT (68 atoms): 32 s on one shared H100.", "rev-vdW-DF2 force constants of an adsorbate by finite differences in our DFT code (68 atoms): 257 s on 16 vCPUs (AMD EPYC)."]}